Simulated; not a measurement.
{"formula": "C2H4N6O2", "space_group": "C2/c", "property": "refractive index and optical absorption", "method": {"name": "r²SCAN+rVV10 by independent particles, moved to HSE06's gap, without excitons, local fields, phonons or spin–orbit coupling", "program": "dft", "known_error": "In our tests on three crystals of molecules or rare-gas atoms the refractive index was 6 to 9% too high, partly because their relaxed cells are denser than the measured ones."}, "notes": ["Local fields, which are strong in a molecule or a molecular ion, would lower the index most along its bonds, and can halve the birefringence, though they hardly changed a carbonate's.", "The onsets rest on HSE06's gap, which is too narrow in such crystals, and leave out excitons, which lower a real edge and so take back much of that error, or reverse it. In our two tests, that gap lay 0.3 and 0.4 eV above the measured edge of absorption.", "Coordinates of k are in the reciprocal axes of the conventional cell.", "The remaining notes are on the crystal's structure and ground state.", "In a crystal of molecules, the gap in r²SCAN+rVV10 was typically 35 to 45% narrower than by G₀W₀ in our tests."], "caution": "The crystal's structure or ground state is in some doubt; see the notes after the results.", "values": {"refractive_index_at_long_wavelengths": 1.88, "electronic_permittivity": 3.52, "refractive_index_at_589_nm": 2.02, "refractive_index_at_589_nm_by_polarisation": {"at 27° from c": 1.81, "along b": 1.99, "at 37° from a": 2.24}, "birefringence_at_long_wavelengths": 0.318, "birefringence_at_589_nm": 0.426, "abbe_number": 5.1, "onset_of_direct_absorption_at_1_per_μm_eV": 2.85, "onset_above_band_gap_eV": 0.05, "onset_of_direct_absorption_at_10_per_μm_eV": 2.95, "direct_absorption_at_589_nm_per_μm": 0, "efficiency_of_an_ideal_solar_cell_0.5_μm_thick_by_direct_absorption_percent": 6.1}, "structure": {"cell": {"a": 12.664, "b": 4.727, "c": 17.989, "beta": 100.02}, "sites": [["C", "8f", 0.0988, 0.2479, 0.0829], ["C", "8f", 0.1875, 0.379, 0.1269], ["H", "8f", 0.033, 0.4683, 0.3967], ["H", "8f", 0.0559, 0.2046, 0.4669], ["H", "8f", 0.0908, 0.0456, 0.8692], ["H", "8f", 0.1107, 0.2661, 0.8017], ["O", "8f", 0.1046, 0.3148, 0.6915], ["O", "8f", 0.2205, 0.2086, 0.2964], ["N", "8f", 0.0057, 0.297, 0.4227], ["N", "8f", 0.1174, 0.2433, 0.859], ["N", "8f", 0.1387, 0.0396, 0.043], ["N", "8f", 0.1921, 0.3977, 0.6766], ["N", "8f", 0.225, 0.2626, 0.8903], ["N", "8f", 0.244, 0.0353, 0.0607]], "relaxed_in": "r²SCAN+rVV10", "starting_structure": "a measured one from the Crystallography Open Database"}, "ground_state": {"method": "r²SCAN+rVV10", "program": "dft", "energy_above_hull_meV_per_atom": 500, "magnetic_order": "none"}, "notes_on_the_results": {"notes": ["Every transition is moved up by 0.79 eV, which makes the least direct gap 2.85 eV, as in HSE06. The band gap in HSE06 is 2.80 eV, and without phonons nothing is absorbed between the two.", "The transition across r²SCAN+rVV10's least direct gap, at the zone-boundary point k = (1, 0, 0), is weak: its Kane energy 2|p|²/m is 0.39 eV, as a mean over polarisations. The first transition at that point whose mean Kane energy is 1 eV or more lies 2.57 eV higher.", "Some polarisation reaches 1 per μm at 2.85 eV, and at 3.16 eV all of them do, a spread of 0.31 eV. The first polarisation lies at 37° from c and the last at 31° from a, 86° apart.", "Up to 10 eV, the mean ε₂, smoothed by 0.1 eV, has peaks of 6.1 at 3.3 eV, 5.2 at 5.4 eV, 3.8 at 7.5 eV and 1.2 at 8.9 eV.", "Sunlight (AM1.5G) offers 3.1 mA/cm² above the band gap of 2.80 eV, of which a film 500 nm thick on a mirror, with no reflection at its front, absorbs 2.6 by direct transitions. With only the radiative loss of a perfect absorber with that gap, a film's efficiency would be 6.1%.", "The remaining notes are on the crystal's structure and ground state.", "Another structure of this formula, a measured one (COD 7124690) in space group P2_1, made of separate C₂H₄O₂N₆ molecules whose atoms are bonded differently, lies 28 meV per atom below the crystal."]}, "run_times": {"this_property": ["HSE06 single point with band energies (56 atoms, 25 k-points, bands at 6 k-points): 46 s on 32 vCPUs (Intel Xeon).", "r²SCAN+rVV10 single point with independent-particle optics (56 atoms, 36 k-points, 240 bands, k·p interpolation between the k-points): 30 s on 16 vCPUs (Intel Xeon).", "r²SCAN+rVV10 single point with independent-particle optics (56 atoms, 36 k-points, 1 k-point for the optics, 72 empty bands): 37 s on 16 vCPUs (Intel Xeon).", "Together these used 42 vCPU-minutes."]}}